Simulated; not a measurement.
{"formula": "K3YAc2Te6", "space_group": "C2/m", "property": "orbital make-up of the electronic states", "method": {"name": "r²SCAN+rVV10, with Löwdin's projections of the states", "program": "our DFT code", "known_error": "In our tests on 61 crystals, our DFT code and VASP agreed within 0.05 eV on a centre and 1 point on a share nine times in ten, but another choice of orbitals often changes a share by 10 to 60% of itself, and typically moves a centre by 0.1 eV, or by 0.3 for an early metal's d and 0.7 for a metal's p."}, "notes": ["Our DFT code projects the states on free atoms' orbitals, made orthogonal by Löwdin's method, and our own script averages over energy, so counts and shares are approximate.", "A shell's centre is the mean energy of the middle 80% of its filled states, over all its element's atoms, and its marks are the means around their 10% and 90% points. Its count includes its share of the bonds, so a formally empty shell has one too.", "Energies are from the valence-band top, and states are counted down to −12 eV, or −17 for K 3p, Y 4d, Ac 6d, Te 5s and Te 5p. A shell may have gaps between its marks, so its centre is a mean and needn't be a level. Weight in a distant band can pull a mark far out, and the centre too.", "The shares of the highest filled and the lowest empty state are means over any states that are degenerate with them. Those within 0.3 eV can differ, since a flatter band nearby can outweigh that state.", "The rest of the states lies in shells that aren't named, such as most elements' outer s, or in no orbital, as between the atoms. Most metals' empty p shells aren't projected on, so their neighbours' counts and shares take in part of that weight.", "The d shells of Y and Ac are wide enough to take in part of the neighbours' states, so their weight in the filled states can be too high.", "The f shell of Ac is empty in the free atom, so its count is mixed in from other states, and its weight in the filled states depends much on the projection.", "These states are calculated without spin–orbit coupling, which would split Te 5p.", "The remaining notes are on the crystal's structure and ground state.", "The gap in r²SCAN+rVV10 is typically 20 to 30% too narrow, by our tests.", "With spin–orbit coupling a gap in r²SCAN+rVV10 is usually too narrow, so it needn't be nearer the real one than the gap without."], "values": {"filled_shells": {"K 3p": {"electrons_per_atom": 6.0, "centre_eV": -13.41, "lower_mark_eV": -13.5, "upper_mark_eV": -13.4}, "Y 4d": {"electrons_per_atom": 1.7, "centre_eV": null, "lower_mark_eV": null, "upper_mark_eV": -1.0}, "Ac 6d": {"electrons_per_atom": 1.9, "centre_eV": null, "lower_mark_eV": null, "upper_mark_eV": -0.8}, "Ac 5f": {"electrons_per_atom": 0.4, "centre_eV": -1.92, "lower_mark_eV": -9.5, "upper_mark_eV": -0.3}, "Te 5s": {"electrons_per_atom": 1.7, "centre_eV": -9.64, "lower_mark_eV": -10.0, "upper_mark_eV": -9.4}, "Te 5p": {"electrons_per_atom": 4.8, "centre_eV": -1.25, "lower_mark_eV": -2.3, "upper_mark_eV": -0.4}}, "shares_within_0.3_eV_of_the_valence_band_top_percent": {"Te 5p": 89, "Ac 5f": 5, "Ac 6d": 2, "Y 4d": 1, "the rest": 2}, "shares_within_0.3_eV_of_the_conduction_band_bottom_percent": {"Ac 6d": 51, "Y 4d": 27, "Te 5p": 7, "Ac 5f": 1, "the rest": 13}, "shares_of_the_highest_filled_state_percent": {"Te 5p": 91, "Ac 5f": 7, "the rest": 1}, "shares_of_the_lowest_empty_state_percent": {"Ac 6d": 52, "Y 4d": 27, "Te 5p": 6, "the rest": 14}}, "structure": {"cell": {"a": 8.148, "b": 14.117, "c": 8.552, "beta": 108.6}, "sites": [["K", "2a", 0, 0, 0], ["K", "4g", 0, 0.3289, 0], ["Y", "2d", 0, 0.5, 0.5], ["Ac", "4h", 0, 0.166, 0.5], ["Te", "4i", 0.2595, 0, 0.7226], ["Te", "8j", 0.2316, 0.3421, 0.7216]], "relaxed_in": "r²SCAN+rVV10", "starting_structure": "a calculated one from the Alexandria database"}, "ground_state": {"method": "r²SCAN+rVV10", "program": "our DFT code", "energy_above_hull_meV_per_atom": 11, "magnetic_order": "none"}, "notes_on_the_results": {"notes": ["Part of Y 4d lies far down, among the s bands, which pull its lower mark down to −7.9 eV, and can pull its centre too, which comes out at −1.91 eV, so neither is given as a value.", "Part of Ac 6d lies far down, among the s bands, which pull its lower mark down to −9.7 eV, and can pull its centre too, which comes out at −2.47 eV, so neither is given as a value.", "The highest energy at which K 3p holds most of the states is −13.33 eV, and the next band begins 3.05 eV above that."]}, "run_times": {"this_property": ["Our DFT code, r²SCAN+rVV10 single point with density of states (12 atoms, 48 k-points, 448-point k-mesh for the density of states): 73 s on 16 vCPUs (Intel Xeon)."]}}